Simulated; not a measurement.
{"formula": "CuNbO3", "space_group": "C2/m", "property": "point defect", "of": {"defect": "W on Nb's site", "site": ["Nb", "4i", 0.2519, 0, 0.7297]}, "method": {"name": "DD-RSH-CAM supercell at one k-point, with the atoms held where r²SCAN left them after a search in PBEsol, and corrected for its size", "program": "VASP 6.6.1, with our DFT code for the band gap and the permittivities, and pydefect 0.10.1 for the correction", "known_error": "Seventeen donors' levels were 0.19 eV from measured ones on average, but the six deeper than 0.1 eV were 0.4 off and the worst 1.7."}, "notes": ["Charges from +1 to −1 were calculated, in a supercell of 80 atoms whose images lie 10.9 Å apart. There, at one mean-value k-point, away from Γ, VASP relaxed nine defect structures with PBEsol, and then, with r²SCAN, the best at each charge that the defect held. A relaxation stops, often at its first step in the second functional, once it is predicted to gain under 4 meV more in the first or 8 meV in the second, and that gain is counted. One that runs out of steps may have up to 50 meV left. The size correction (after Kumagai and Oba) uses a static permittivity of 10 to 26 by axis. Of two sites it is on the one that is lowest at a charge of +1, by 0.08 eV in PBEsol. Its other charges were started only there, and on another site its levels may differ.", "Only the nearest neighbours are listed, so longer bonds may be left out.", "The remaining notes are on the crystal's structure and ground state.", "r²SCAN binds monovalent Cu in oxides too weakly against divalent Cu and the metal, by about 0.1 eV for each Cu atom in our test against measurement. So it makes Cu₂O unstable against CuO and Cu, though the real one is stable.", "r²SCAN puts Cu's and Ag's filled d levels too high, so such a compound's gap is typically 0.8 to 1.5 eV too narrow, and can close."], "caution": "Some of these results are doubtful; see the notes after them.", "values": {"host_band_gap_eV": 3.12, "stable_charges": [1, 0], "further_charges_may_be_stable": true, "transition_levels": [{"charges": "+1/0", "above_valence_band_eV": 1.8, "below_conduction_band_eV": 1.32}]}, "structure": {"cell": {"a": 9.545, "b": 8.549, "c": 6.746, "beta": 90.47}, "sites": [["Cu", "4g", 0, 0.1536, 0], ["Cu", "4i", 0.2184, 0, 0.2057], ["Nb", "4h", 0, 0.2015, 0.5], ["Nb", "4i", 0.2519, 0, 0.7297], ["O", "4i", 0.1287, 0, 0.4435], ["O", "4i", 0.3161, 0, 0.9803], ["O", "8j", 0.0956, 0.1636, 0.761], ["O", "8j", 0.131, 0.3381, 0.3913]], "relaxed_in": "r²SCAN", "starting_structure": "a measured one from the Crystallography Open Database"}, "ground_state": {"method": "r²SCAN", "program": "our DFT code", "energy_above_hull_meV_per_atom": 32, "magnetic_order": "none"}, "notes_on_the_results": {"notes": ["VASP then ran DD-RSH-CAM on four of the defect's structures and on the perfect cell, with the atoms held. Those are the states that were stable in r²SCAN or might become so, and the hybrid hasn't tested any other charge. The valence-band top is the perfect cell's highest level, moved by r²SCAN's step from its k-point to the true top, and the gap of 3.1 eV is DD-RSH-CAM's by our DFT code. DD-RSH-CAM's share of exact exchange falls from 100% at short range to 17% at long range, which is the inverse of the crystal's electronic permittivity, and is half way between at 0.4 Å. Where a band edge is made of d levels whose shell isn't full, DD-RSH-CAM's gap can be far too wide: by 1 to 3 eV in the monoxides from MnO to NiO (Liu et al., 2020, J. Phys.: Condens. Matter 32, 015502). In our tests it is 0.7 eV too wide in TiO₂, whose shell is empty, and in LiCoO₂, whose cobalt has no moment, it is 6.5 eV where HSE06 gives 4.2. In our tests DD-RSH-CAM gives Cu₂O its measured gap, but makes those of CuCl, CuBr and CuI 0.5 to 0.8 eV too wide.", "A charge of −1 isn't counted, since its last carriers may belong to the host, and stay near the defect only in so small a cell. But it may be a real state of the defect.", "As the Fermi level rises through the gap, the defect's charge seems to go from +1 to 0, then −1. (+1/0) lies 1.80 eV above the valence-band top and 1.32 eV below the conduction-band bottom. (0/−1) isn't settled, and came out 2.90 eV above the valence-band top and 0.22 eV below the conduction-band bottom.", "Counting from the valence-band top, the study from r²SCAN's energies, in HSE06's gap of 2.2 eV, has (+1/0) at 1.60 eV. That puts (+1/0) 0.60 eV below HSE06's conduction-band bottom.", "At a charge of +1, it has 6 O at 1.77 to 2.10 Å, where Nb had 6 O at 1.79 to 2.25 Å. At a charge of 0, with one unpaired electron and 57% of the atoms' spin on one W, it has 6 O at 1.77 to 2.12 Å, where Nb had 6 O at 1.79 to 2.25 Å. At a charge of −1, it has 6 O at 1.77 to 2.12 Å, where Nb had 6 O at 1.79 to 2.25 Å.", "At a charge of +1, DD-RSH-CAM leaves a force of 1.1 eV/Å, net of any in the perfect cell, on an atom, so that state might gain up to some tenths of an eV by relaxing.", "Where W has a partly filled d or f shell, its levels are less sure, since its structures and spins are r²SCAN's, and a hybrid too can misplace such a shell. At a charge of −1 the extra electrons spread widely from each of the search's usual starting structures that settled in PBEsol, whose conduction band lies too low. A DX centre isn't ruled out."]}, "run_times": {"this_property": ["Our DFT code, r²SCAN DFPT permittivity and Born charges with their ground state (20 atoms, 96 k-points, further k-points of its own for the field's response): 58 s on 16 vCPUs (AMD EPYC).", "Our DFT code, RPA@r²SCAN dielectric matrix at one q-point with its ground state (20 atoms, 2 k-points, 1,148 empty bands, 150 eV screening cutoff): 30 s on 16 vCPUs (AMD EPYC).", "Our DFT code, DD-RSH-CAM single point (20 atoms, 75 k-points): 4.1 min on 16 vCPUs (AMD EPYC).", "Our DFT code, DD-RSH-CAM's screened stand-in single point with band energies (20 atoms, 75 k-points, bands at 5 k-points): 6.2 min on 16 vCPUs (AMD EPYC).", "Our DFT code, r²SCAN single point (20 atoms, 36 k-points): 9 s on 4 vCPUs (AMD EPYC).", "Our DFT code, HSE06 single point with band energies (20 atoms, 75 k-points, bands at 5 k-points): 4.6 min on 16 vCPUs (AMD EPYC).", "Our DFT code, r²SCAN single point with band energies (20 atoms, 72 k-points, bands at 4 k-points): 12 s on 4 vCPUs (AMD EPYC).", "Our DFT code, r²SCAN DFPT Γ-point phonons, permittivity and Born charges with their ground state (20 atoms, 96 k-points, further k-points of its own for the field's response): 1.8 min on 16 vCPUs (AMD EPYC).", "pydefect, finite-size charge corrections, 16 runs: 2 to 4 s each on 4 vCPUs (AMD EPYC), summing to 45 s.", "Its runs, timed or not, include those on the perfect crystal, and the semilocal search for the defect's structures."]}}